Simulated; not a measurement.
{"formula": "ZnIn3AsSe4", "space_group": "P1", "property": "Seebeck coefficient against doping and temperature", "of": {"carriers": "holes"}, "method": {"name": "Boltzmann equation at a constant relaxation time, on r²SCAN's bands with spin–orbit coupling and without rVV10", "program": "The DFT code and BoltzTraP2 26.3.1", "known_error": "In our only tests with gaps over 1 eV in r²SCAN, on three oxides and TiCoSb, whose gaps reach 2.2 eV, it fell short of all 14 measured coefficients, typically by a third."}, "notes": ["BoltzTraP2 interpolated the bands from 513 k-points that symmetry leaves distinct, and misses further points near the edges by about 1 meV.", "Each mass is that of one parabolic band with as many holes and the same conductivity or Seebeck coefficient.", "The values without an axis are for grains of all orientations side by side. In so low a symmetry the axes are the conductivity's principal ones, which are found anew at each doping and temperature.", "While one sign of carrier conducts, the coefficient depends on how the relaxation time changes with energy, and not on its length. The second set of values has scattering in proportion to the density of states, which in doped crystals missed measurements by more, nearly always falling short, and sometimes had the wrong sign.", "The highest power factor is sought among the dopings of 10¹⁷ to 10²¹ per cm³ that give the coefficient the carriers' own sign, and leave the Fermi level within 0.5 eV of the gap.", "Doping only moves the Fermi level in the static crystal's bands, which is crude at 10²¹ per cm³. Phonon drag and polarons are left out, and whether the crystal can be so doped or so heated isn't calculated.", "The remaining notes are on the crystal's structure and ground state.", "The gap in r²SCAN+rVV10 is typically 20 to 30% too narrow, by our tests."], "caution": "Some of these results are doubtful; see the notes after them.", "structure": {"cell": {"a": 5.804, "b": 7.1, "c": 7.135, "alpha": 80.23, "beta": 66.01, "gamma": 66.07}, "sites": [["Zn", "1a", 0, 0, 0], ["In", "1a", 0.4169, 0.3847, 0.8057], ["In", "1a", 0.6292, 0.5931, 0.1942], ["In", "1a", 0.823, 0.7948, 0.5971], ["As", "1a", 0.4395, 0.711, 0.9032], ["Se", "1a", 0.0752, 0.2676, 0.1227], ["Se", "1a", 0.2693, 0.462, 0.488], ["Se", "1a", 0.6455, 0.9208, 0.2978], ["Se", "1a", 0.9034, 0.0997, 0.6841]], "relaxed_in": "r²SCAN+rVV10", "starting_structure": "a calculated one from the Materials Project"}, "values": {"net_doping_per_cm3": [1e+18, 1e+19, 1e+20, 1e+21], "seebeck_coefficient_microvolt_per_K": {"300 K": [486, 296, 139, 48], "600 K": [609, 413, 228, 92], "900 K": [676, 480, 288, 127]}, "seebeck_coefficient_with_scattering_by_density_of_states_microvolt_per_K": {"300 K": [385, 200, 77, 15], "600 K": [514, 319, 147, 35], "900 K": [524, 388, 202, 57]}, "seebeck_coefficient_by_axis_microvolt_per_K": {"best conducting": {"300 K": [462, 274, 127, 46], "600 K": [594, 397, 217, 87], "900 K": [664, 468, 278, 120]}, "second": {"300 K": [509, 316, 147, 49], "600 K": [621, 424, 236, 93], "900 K": [683, 488, 294, 129]}, "third": {"300 K": [520, 325, 150, 50], "600 K": [625, 428, 238, 97], "900 K": [687, 492, 299, 134]}}, "conductivity_over_relaxation_time_1e18_per_ohm_m_s": {"300 K": [0.041, 0.4, 3.6, 29], "600 K": [0.035, 0.35, 3.3, 28], "900 K": [0.031, 0.31, 3.0, 26]}, "conductivity_over_relaxation_time_by_axis_1e18_per_ohm_m_s": {"best conducting": {"300 K": [0.067, 0.63, 5.0, 36], "600 K": [0.049, 0.48, 4.4, 34], "900 K": [0.041, 0.4, 3.9, 31]}, "second": {"300 K": [0.031, 0.31, 3.1, 28], "600 K": [0.03, 0.3, 3.0, 27], "900 K": [0.028, 0.28, 2.8, 25]}, "third": {"300 K": [0.025, 0.25, 2.7, 24], "600 K": [0.026, 0.26, 2.6, 23], "900 K": [0.025, 0.25, 2.4, 22]}}, "undoped_seebeck_coefficient_microvolt_per_K": {"600 K": -711, "900 K": -464}, "undoped_seebeck_coefficient_with_scattering_by_density_of_states_microvolt_per_K": {"600 K": -992, "900 K": -657}, "undoped_seebeck_coefficient_by_axis_microvolt_per_K": {"best conducting": {"600 K": -624, "900 K": -420}, "second": {"600 K": -749, "900 K": -482}, "third": {"600 K": -774, "900 K": -496}}, "undoped_conductivity_over_relaxation_time_1e18_per_ohm_m_s": {"600 K": 3.6e-05, "900 K": 0.0033}, "undoped_conductivity_over_relaxation_time_by_axis_1e18_per_ohm_m_s": {"best conducting": {"600 K": 4e-05, "900 K": 0.0036}, "second": {"600 K": 3.5e-05, "900 K": 0.0032}, "third": {"600 K": 3.4e-05, "900 K": 0.0031}}, "undoped_carriers_of_each_sign_per_cm3": {"600 K": 160000000000000.0, "900 K": 1.6e+16}, "fermi_level_below_the_valence_band_top_eV": {"300 K": [-0.07, -0.01, 0.07, 0.27], "600 K": [-0.22, -0.1, 0.03, 0.25], "900 K": [-0.4, -0.22, -0.03, 0.22]}, "conductivity_mass_in_electron_masses": {"300 K": [0.69, 0.71, 0.78, 0.97], "600 K": [0.81, 0.81, 0.84, 1.0], "900 K": [0.91, 0.91, 0.93, 1.1]}, "seebeck_mass_in_electron_masses": {"300 K": [0.94, 0.98, 1.2, 1.6], "600 K": [1.2, 1.2, 1.3, 1.6], "900 K": [1.4, 1.4, 1.4, 1.6]}, "highest_power_factor_over_relaxation_time_1e10_W_per_m_K2_s": {"300 K": 7.2, "600 K": 24, "900 K": 42}, "doping_at_that_power_factor_per_cm3": {"300 K": 2e+20, "600 K": 7e+20, "900 K": 9e+20}, "seebeck_coefficient_at_that_power_factor_microvolt_per_K": {"300 K": 101, "600 K": 107, "900 K": 136}, "gap_of_these_bands_eV": 1.19}, "ground_state": {"method": "r²SCAN+rVV10", "program": "dft", "energy_above_hull_meV_per_atom": 6, "magnetic_order": "none"}, "notes_on_the_results": {"notes": ["The bands have a gap of 1.19 eV, against a gap of 1.28 eV without spin–orbit coupling.", "Within 0.3 eV of their top, the valence bands have maxima at Γ (one valley) and at Γ (one valley, 0.04 eV lower).", "At 900 K and light doping, the undoped crystal's own electrons and holes shrink the second set's values, which then hang on the gap.", "The undoped values hang on the gap, and the coefficient above all on the assumption that electrons and holes have the same relaxation time. At 600 and 900 K they hold only for a perfect crystal, since a real one's defects can outnumber so few carriers. At 600 K the coefficient can be tens of μV/K off, since the sums count no state over 18 kT from the Fermi level. At 300 K the gap is too wide for the sums to give them."]}, "run_times": {"this_property": ["r²SCAN single point (9 atoms, 48 k-points): 21 s on 4 vCPUs (AMD EPYC).", "r²SCAN single point (9 atoms, 210 k-points): 20 s on 16 vCPUs (AMD EPYC).", "r²SCAN single point with band energies (9 atoms, 48 k-points, bands at 160 k-points): 19 s on 16 vCPUs (AMD EPYC).", "r²SCAN single point with band energies (9 atoms, 48 k-points, bands at 7 k-points): 21 s on 4 vCPUs (AMD EPYC).", "r²SCAN+SOC single point with band energies, 3 runs (9 atoms, 48 k-points): from 45 s (bands at 106 k-points) to 99 s (bands at 229 k-points) on 16 vCPUs, summing to 3.4 min.", "BoltzTraP2, band interpolation and Boltzmann transport (9 atoms, 10 bands, 513 irreducible k-points): 8 s on 4 vCPUs (AMD EPYC).", "BoltzTraP2, band interpolation and search for valleys (9 atoms, 10 bands, 513 irreducible k-points): 6 s on 4 vCPUs (AMD EPYC).", "Together these used 69 vCPU-minutes."]}}